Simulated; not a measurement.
{"formula": "CuCrHfS4", "space_group": "P2_1/m", "property": "plasma frequency and Fermi velocity", "method": {"name": "r²SCAN", "program": "The DFT code and BoltzTraP2 26.3.1", "known_error": "In our tests on 28 metals, its plasma frequencies missed the measured ones by 13% in the median and were mostly too high, most of all in the magnets Fe and FeSn, at 1.7 and 2.6 times the measured."}, "notes": ["BoltzTraP2 interpolated the bands from 553 irreducible k-points. The sums over the Fermi surface are at 300 K, without spin–orbit coupling. The plasma frequency is Drude's, unscreened. All electrons are taken to have one mean free path λ, which isn't calculated. Correlations that make electrons heavier are left out.", "These are the figures of the magnetic order that is given, and can change much with that order.", "The remaining notes are on the crystal's structure and ground state.", "Without a U, r²SCAN can turn an insulating sulfide or selenide with moments into a metal, as r²SCAN did GaV₄S₈ in our tests, though most such metals had no gap in HSE06 either.", "r²SCAN can give a metal moments that are too large, or that the real one lacks, and can choose the wrong order."], "caution": "Some of these results are doubtful; see the notes after them.", "structure": {"cell": {"a": 6.186, "b": 3.563, "c": 12.54, "beta": 100.67}, "sites": [["Cu", "2e", 0.185, 0.25, 0.3004], ["Cr", "2e", 0.2421, 0.25, 0.5132], ["Hf", "2e", 0.7449, 0.25, 0.001], ["S", "2e", 0.1285, 0.25, 0.1199], ["S", "2e", 0.3718, 0.25, 0.8796], ["S", "2e", 0.6262, 0.25, 0.6053], ["S", "2e", 0.8863, 0.25, 0.3895]], "relaxed_in": "r²SCAN", "starting_structure": "a calculated one from the Alexandria database"}, "values": {"plasma_frequency_eV": 1.31, "rms_fermi_velocity_1e5_m_per_s": 2.3, "resistivity_times_mean_free_path_1e-16_ohm_m2": 73.3, "lowest_plasma_frequency_eV": 0.37, "highest_plasma_frequency_eV": 1.66, "resistivity_times_mean_free_path_along_best_axis_1e-16_ohm_m2": 49.6, "resistivity_times_mean_free_path_along_worst_axis_1e-16_ohm_m2": 609, "spin_polarisation_of_current_percent": 13}, "ground_state": {"method": "r²SCAN", "program": "dft", "energy_above_hull_meV_per_atom": 90, "magnetic_order": "ferromagnetic", "kind_of_order_is_decided_in_this_method": false}, "notes_on_the_results": {"notes": ["The plasma frequency is 1.66 eV along a, 1.50 along b and 0.37 normal to the ab plane, with a root mean square of 1.31.", "The resistivity times λ is 49.6 × 10⁻¹⁶ Ω m² at 2° from a, 52.3 along b and 609 at 2° from the normal to the ab plane, with a harmonic mean of 73.3.", "The mean plasma frequency is 0.98 eV for the majority spin and 0.86 eV for the minority spin, which add in squares. In these sums the two spins have 0.16 and 0.08 states per eV and atom, with root-mean-square velocities of 2.09 and 2.71 × 10⁵ m/s. With one relaxation time, the current's spin polarisation is 13%, in favour of the majority spin.", "In this method it has few carriers, whose number rests on a slight overlap of the bands, so these figures are only rough.", "The remaining notes are on the crystal's structure and ground state.", "The crystal lies 90 meV per atom above another structure of this formula, one from the Materials Project in space group Imma.", "The magnetic order is undecided, since the lowest states are too close to rank with confidence."]}, "run_times": {"this_property": ["r²SCAN single point with band energies, 6 runs (14 atoms, 352 k-points, spin-polarised): from 36 s (bands at 277 k-points) to 79 s (bands at 320 k-points) on 16 vCPUs, summing to 5.4 min.", "BoltzTraP2, band interpolation and Boltzmann transport, 3 runs (14 atoms, 10 bands): from 4 s (553 irreducible k-points) to 5 s (217 irreducible k-points) on 4 vCPUs (AMD EPYC), summing to 14 s.", "Together these used 87 vCPU-minutes."]}}